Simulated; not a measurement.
{"material": "amorphous Al₀.₇Y₀.₃O₁.₅ on SiGe", "family": "amorphous insulators on silicon, germanium and other cubic channels", "design": {"channel": "SiGe", "host": "Al", "guest": "Y", "share": 0.3, "nitrogen": 0}, "what": "one periodic stack of amorphous Al₀.₇Y₀.₃O₁.₅ and SiGe(001), with two interfaces", "formula": "Al38Y16Ge44O97Si44", "method": "A stack is periodic, with two abrupt interfaces on SiGe(001), and has no native oxide, interlayer, hydrogen or fixed charge. The insulator has just enough extra anions to take the electrons of the faces' cut bonds. The channel is an unstrained, ordered cell of eight atoms, and not a random alloy. The insulator was melted and quenched between the faces by the learned potential PET-MAD, with every mass set to 25 u, under restraints that keep the channel whole, its back bonds free of anions, the anions apart and the film unpolarised. Then r²SCAN relaxed it for up to about eight steps at one k-point, with the channel's inner planes held, and lined up the two sides by the potentials at their atoms. The insulator's edges are medians over 6 cells of the glass alone, which PET-MAD quenched and r²SCAN relaxed. They are from PBE0 with 1/ε∞ of exact exchange, in one snapshot of PET-MAD's zero-point and 300 K vibrations. The channel's edges are HSE06's at r²SCAN's lattice, with the valence edge raised as spin–orbit coupling raises r²SCAN's. The code is our DFT code, but for the channel's lattice and spin–orbit shift and the glass's ε∞, which are VASP's.", "check_against_measurements": {"summary": "This method failed its check, against internal photoemission from one group on 12 channels and photoemission from seven groups on silicon. Between channels, a change in the insulator's conduction edge over the channel's valence edge was 0.68 eV off (root mean square), where 0.5 was allowed and predicting no change gives 0.70. A change of insulator was 0.69 eV off for electrons, against 0.64, and 0.87 for holes, against 0.92. Without silica, both were about twice as far off as predicting no change. Against internal photoemission, the conduction edges of insulators other than silica lay 0.5 eV too low on silicon, on average, and 0.5 eV too high on germanium. Barriers for holes were 0.7 eV too high on average, and Al₂O₃'s and HfO₂'s on silicon 0.9 to 2.3 eV too high. Nine of the alloy channels weren't compared, SiGe among them. The channel's gap, which the barrier for electrons subtracts, is unchecked, as are the density, the permittivity and the bonds.", "properties": {}}, "caveats": ["The potential feels no long-range field, and it sets where the ions near the interface end up, and so the interface's dipole. Melting eight pairs again in r²SCAN moved their mean barriers by up to 0.7 eV, and the standard errors leave that out.", "A stack has a gap if r²SCAN gives it over 0.3 eV at its one k-point. The others are averaged in, and the mean is unsound if they are the majority.", "By our own rule, a cell is partly crystallised if its cations' strongest Bragg peak is over half a perfect crystal's. Glassy ones have 0.15 to 0.4 of it, and some lie between.", "The hybrid's gaps of these glasses can miss those of real films by about 2 eV either way. Silica's is 9.9 eV against a measured 8.9 (Afanas'ev and Stesmans, 2000)."], "this_stack": {"electron_barrier_ev": 2.447, "hole_barrier_ev": 3.252, "r2scan_gap_at_one_k_point_ev": 0.6}, "mean_of_all_stacks": {"electron_barrier_ev": 2.114, "hole_barrier_ev": 3.586, "percent_with_a_gap": 90.0}, "partly_crystallised": false, "strongest_bragg_peak_of_the_cations": 0.176, "mean_atom_of_the_channel_faces": {"bonds_to_insulator_anions": 2.062, "bonds_to_insulator_cations": 0.188, "bonds_along_the_face": 0.0, "share_with_under_four_bonds": 0.0}, "largest_force_left_ev_angstrom": 0.096, "quench_ps": 13.8, "structure_from_learned_potential": {"lattice_angstrom": [[11.106, 0.0, 0.0], [0.0, 11.106, 0.0], [0.0, 0.0, 31.576]], "sites_fractional": [["Si", 0.9901, 0.0106, 0.4371], ["Ge", 0.2717, 0.2949, 0.4427], ["Si", 0.9764, 0.4836, 0.4462], ["Ge", 0.2623, 0.7593, 0.4333], ["Si", 0.466, 0.9651, 0.4523], ["Ge", 0.7529, 0.2864, 0.4364], ["Si", 0.476, 0.4966, 0.4565], ["Ge", 0.7815, 0.8, 0.442], ["Si", 0.1225, 0.391, 0.3969], ["Ge", 0.3786, 0.1206, 0.4034], ["Si", 0.122, 0.8863, 0.3954], ["Ge", 0.3954, 0.6207, 0.3963], ["Si", 0.6073, 0.3938, 0.3949], ["Ge", 0.873, 0.1391, 0.3946], ["Si", 0.617, 0.8877, 0.4009], ["Ge", 0.8849, 0.6353, 0.4011], ["Si", 0.008, 0.2555, 0.3522], ["Ge", 0.25, 0.0078, 0.353], ["Si", 0.0062, 0.7526, 0.353], ["Ge", 0.2519, 0.5087, 0.352], ["Si", 0.5033, 0.2485, 0.3541], ["Ge", 0.7439, 0.0059, 0.3532], ["Si", 0.5116, 0.7531, 0.3533], ["Ge", 0.7491, 0.5078, 0.3539], ["Si", 0.1223, 0.125, 0.3078], ["Ge", 0.3778, 0.375, 0.3078], ["Si", 0.1223, 0.625, 0.3078], ["Ge", 0.3778, 0.875, 0.3078], ["Si", 0.6223, 0.125, 0.3078], ["Ge", 0.8778, 0.375, 0.3078], ["Si", 0.6223, 0.625, 0.3078], ["Ge", 0.8778, 0.875, 0.3078], ["Si", 0.0027, 0.0, 0.2638], ["Ge", 0.2472, 0.25, 0.2638], ["Si", 0.0027, 0.5, 0.2638], ["Ge", 0.2472, 0.75, 0.2638], ["Si", 0.5027, 0.0, 0.2638], ["Ge", 0.7472, 0.25, 0.2638], ["Si", 0.5027, 0.5, 0.2638], ["Ge", 0.7472, 0.75, 0.2638], ["Si", 0.1223, 0.375, 0.2198], ["Ge", 0.3778, 0.125, 0.2198], ["Si", 0.1223, 0.875, 0.2198], ["Ge", 0.3778, 0.625, 0.2198], ["Si", 0.6223, 0.375, 0.2198], ["Ge", 0.8778, 0.125, 0.2198], ["Si", 0.6223, 0.875, 0.2198], ["Ge", 0.8778, 0.625, 0.2198], ["Si", 0.0027, 0.25, 0.1759], ["Ge", 0.2472, 0.0, 0.1759], ["Si", 0.0027, 0.75, 0.1759], ["Ge", 0.2472, 0.5, 0.1759], ["Si", 0.5027, 0.25, 0.1759], ["Ge", 0.7472, 0.0, 0.1759], ["Si", 0.5027, 0.75, 0.1759], ["Ge", 0.7472, 0.5, 0.1759], ["Si", 0.1223, 0.125, 0.1319], ["Ge", 0.3778, 0.375, 0.1319], ["Si", 0.1223, 0.625, 0.1319], ["Ge", 0.3778, 0.875, 0.1319], ["Si", 0.6223, 0.125, 0.1319], ["Ge", 0.8778, 0.375, 0.1319], ["Si", 0.6223, 0.625, 0.1319], ["Ge", 0.8778, 0.875, 0.1319], ["Si", 0.005, 0.9975, 0.0888], ["Ge", 0.2503, 0.2472, 0.0876], ["Si", 0.0083, 0.4908, 0.0881], ["Ge", 0.2591, 0.7407, 0.0877], ["Si", 0.5106, 0.9911, 0.0882], ["Ge", 0.7559, 0.248, 0.0869], ["Si", 0.5076, 0.4963, 0.0874], ["Ge", 0.7519, 0.7478, 0.0879], ["Si", 0.1257, 0.366, 0.0414], ["Ge", 0.3925, 0.1247, 0.0471], ["Si", 0.1245, 0.8648, 0.0486], ["Ge", 0.393, 0.6192, 0.0408], ["Si", 0.6333, 0.3775, 0.0435], ["Ge", 0.8953, 0.1272, 0.0429], ["Si", 0.6302, 0.8686, 0.0417], ["Ge", 0.8904, 0.6243, 0.0473], ["Si", 0.0348, 0.222, 0.9935], ["Ge", 0.2455, 0.0016, 0.0096], ["Si", 0.0326, 0.7224, 0.0038], ["Ge", 0.2407, 0.5075, 0.9997], ["Si", 0.5342, 0.2296, 0.0045], ["Ge", 0.7492, 0.0171, 0.002], ["Si", 0.5344, 0.7259, 0.9964], ["Ge", 0.7545, 0.5194, 0.0007], ["O", 0.1205, 0.7386, 0.6091], ["O", 0.4804, 0.2589, 0.9592], ["O", 0.1378, 0.529, 0.8833], ["O", 0.1283, 0.6223, 0.9875], ["O", 0.4888, 0.0134, 0.6033], ["Al", 0.9054, 0.8841, 0.9294], ["Al", 0.2958, 0.9946, 0.7191], ["O", 0.8547, 0.0323, 0.8338], ["O", 0.5499, 0.8984, 0.8216], ["Al", 0.1983, 0.5394, 0.6794], ["O", 0.2052, 0.364, 0.4907], ["O", 0.3745, 0.5205, 0.8664], ["O", 0.3144, 0.1503, 0.5264], ["Y", 0.9771, 0.4416, 0.9036], ["O", 0.5549, 0.486, 0.7978], ["O", 0.7036, 0.2061, 0.904], ["Al", 0.3483, 0.1904, 0.8661], ["O", 0.9933, 0.5371, 0.5889], ["Y", 0.3323, 0.9788, 0.5586], ["O", 0.8681, 0.5531, 0.8612], ["O", 0.691, 0.4025, 0.5572], ["O", 0.2304, 0.547, 0.7726], ["O", 0.1772, 0.3142, 0.7877], ["Y", 0.2293, 0.6384, 0.8319], ["O", 0.5075, 0.0101, 0.9229], ["Y", 0.4209, 0.5461, 0.7498], ["O", 0.6955, 0.2847, 0.8156], ["Al", 0.9564, 0.038, 0.7894], ["Al", 0.5974, 0.3247, 0.5919], ["Al", 0.5137, 0.0332, 0.6581], ["Y", 0.7039, 0.006, 0.5919], ["O", 0.9006, 0.9134, 0.464], ["Al", 0.1422, 0.5885, 0.5913], ["O", 0.9195, 0.3177, 0.5415], ["O", 0.4185, 0.337, 0.7452], ["Al", 0.4986, 0.3176, 0.6931], ["Al", 0.2673, 0.4444, 0.8967], ["O", 0.2353, 0.301, 0.8728], ["O", 0.3378, 0.9346, 0.7666], ["O", 0.9607, 0.8972, 0.7622], ["O", 0.0061, 0.5708, 0.7759], ["O", 0.8069, 0.8055, 0.8965], ["O", 0.526, 0.1517, 0.6955], ["O", 0.8083, 0.5938, 0.5385], ["O", 0.605, 0.5119, 0.4792], ["Al", 0.1211, 0.4374, 0.7572], ["O", 0.266, 0.9373, 0.9565], ["O", 0.9086, 0.1324, 0.7482], ["O", 0.4267, 0.3534, 0.4613], ["Y", 0.1274, 0.2146, 0.5352], ["O", 0.6379, 0.1307, 0.9896], ["O", 0.6916, 0.6307, 0.6376], ["O", 0.2442, 0.5114, 0.6266], ["Y", 0.4923, 0.2185, 0.5139], ["O", 0.2016, 0.3996, 0.7065], ["O", 0.0336, 0.0833, 0.4794], ["O", 0.3586, 0.2898, 0.6559], ["Y", 0.8919, 0.6401, 0.6461], ["O", 0.2735, 0.1507, 0.7251], ["Al", 0.6344, 0.302, 0.8648], ["Y", 0.5139, 0.8517, 0.7531], ["O", 0.4867, 0.7176, 0.638], ["Y", 0.7276, 0.6191, 0.9052], ["Al", 0.5664, 0.6209, 0.6742], ["Al", 0.2006, 0.5305, 0.495], ["O", 0.4947, 0.4852, 0.6871], ["O", 0.5578, 0.686, 0.7243], ["Al", 0.9597, 0.9821, 0.5197], ["O", 0.3617, 0.8644, 0.4647], ["Al", 0.4713, 0.7811, 0.8442], ["Al", 0.8052, 0.7555, 0.5383], ["O", 0.3815, 0.5636, 0.4911], ["O", 0.1765, 0.6652, 0.4665], ["Y", 0.098, 0.7511, 0.7404], ["Al", 0.5996, 0.7069, 0.5996], ["Al", 0.8691, 0.5885, 0.807], ["O", 0.661, 0.3258, 0.726], ["O", 0.8143, 0.9997, 0.9512], ["O", 0.4475, 0.3454, 0.575], ["O", 0.1496, 0.7964, 0.8067], ["O", 0.4634, 0.7826, 0.9578], ["Al", 0.912, 0.5212, 0.7278], ["Al", 0.8284, 0.8143, 0.7504], ["Y", 0.7177, 0.1068, 0.7171], ["Al", 0.3156, 0.3608, 0.6072], ["O", 0.9884, 0.2864, 0.8612], ["O", 0.9869, 0.3709, 0.7339], ["Al", 0.7861, 0.2286, 0.5351], ["Y", 0.3084, 0.7959, 0.6429], ["O", 0.8297, 0.4846, 0.6807], ["Al", 0.3859, 0.6463, 0.5407], ["Al", 0.0593, 0.8813, 0.5893], ["O", 0.7942, 0.4974, 0.7695], ["Al", 0.2276, 0.2542, 0.6844], ["O", 0.9648, 0.786, 0.9656], ["O", 0.6243, 0.4534, 0.8819], ["O", 0.5777, 0.6822, 0.8657], ["O", 0.0887, 0.0919, 0.8166], ["O", 0.7087, 0.9207, 0.7514], ["Al", 0.4028, 0.8978, 0.9259], ["Y", 0.7361, 0.8802, 0.8369], ["Al", 0.1005, 0.0111, 0.6574], ["O", 0.0243, 0.5129, 0.4961], ["Y", 0.884, 0.1415, 0.8909], ["O", 0.724, 0.7746, 0.4923], ["Al", 0.7438, 0.3561, 0.6782], ["O", 0.4154, 0.9351, 0.6873], ["O", 0.8671, 0.3902, 0.4556], ["O", 0.8803, 0.7063, 0.7147], ["O", 0.9779, 0.9431, 0.6324], ["Al", 0.6589, 0.5332, 0.5299], ["O", 0.5428, 0.6181, 0.5569], ["O", 0.6429, 0.6338, 0.979], ["O", 0.8074, 0.7341, 0.7996], ["O", 0.1016, 0.9914, 0.5496], ["O", 0.5098, 0.023, 0.4967], ["O", 0.7004, 0.2342, 0.4867], ["O", 0.6198, 0.3305, 0.6455], ["O", 0.089, 0.1686, 0.6763], ["O", 0.2703, 0.6716, 0.6976], ["Al", 0.9651, 0.2295, 0.7089], ["Al", 0.5236, 0.5346, 0.8492], ["Y", 0.2432, 0.9608, 0.8247], ["O", 0.6725, 0.0012, 0.6593], ["O", 0.6493, 0.1871, 0.5675], ["O", 0.0481, 0.5817, 0.6906], ["O", 0.8285, 0.499, 0.9515], ["O", 0.9807, 0.2669, 0.9493], ["O", 0.7036, 0.8089, 0.5781], ["Al", 0.9262, 0.4768, 0.5425], ["O", 0.2372, 0.5722, 0.5479], ["O", 0.3384, 0.1499, 0.8133], ["Al", 0.6742, 0.3941, 0.7772], ["O", 0.217, 0.9684, 0.6198], ["O", 0.2748, 0.4401, 0.9517], ["Al", 0.1196, 0.2446, 0.8337], ["O", 0.3579, 0.7832, 0.5659], ["O", 0.8466, 0.076, 0.543], ["Al", 0.3169, 0.2416, 0.7692], ["O", 0.2606, 0.0718, 0.8884], ["O", 0.4104, 0.7002, 0.802], ["O", 0.9367, 0.8377, 0.5495], ["O", 0.8361, 0.2284, 0.6768], ["Al", 0.5592, 0.1557, 0.9245], ["O", 0.4933, 0.2303, 0.878], ["O", 0.1391, 0.1136, 0.9796], ["O", 0.0207, 0.9854, 0.9109], ["O", 0.1847, 0.2923, 0.5912], ["O", 0.1637, 0.9236, 0.7001], ["Al", 0.1615, 0.0319, 0.9279], ["O", 0.3528, 0.8335, 0.8766]]}, "structure_after_r2scan": {"lattice_angstrom": [[11.106, 0.0, 0.0], [0.0, 11.106, 0.0], [0.0, 0.0, 31.576]], "sites_fractional": [["Si", 0.9773, 0.0074, 0.4352], ["Ge", 0.2647, 0.2977, 0.4393], ["Si", 0.9674, 0.4836, 0.4436], ["Ge", 0.2503, 0.7627, 0.4313], ["Si", 0.4574, 0.9673, 0.4488], ["Ge", 0.7426, 0.2855, 0.4337], ["Si", 0.4661, 0.5007, 0.4523], ["Ge", 0.7683, 0.7983, 0.44], ["Si", 0.1158, 0.3926, 0.395], ["Ge", 0.372, 0.123, 0.4019], ["Si", 0.1134, 0.888, 0.3942], ["Ge", 0.3853, 0.6272, 0.3958], ["Si", 0.6001, 0.3959, 0.3933], ["Ge", 0.8658, 0.1403, 0.3936], ["Si", 0.6098, 0.8873, 0.3989], ["Ge", 0.8769, 0.6372, 0.4005], ["Si", 0.0048, 0.2536, 0.3514], ["Ge", 0.2472, 0.0059, 0.3522], ["Si", 0.0019, 0.7509, 0.3523], ["Ge", 0.2503, 0.5073, 0.3512], ["Si", 0.5009, 0.2484, 0.353], ["Ge", 0.7419, 0.0031, 0.352], ["Si", 0.508, 0.7513, 0.3521], ["Ge", 0.7473, 0.5053, 0.3531], ["Si", 0.1223, 0.125, 0.3078], ["Ge", 0.3778, 0.375, 0.3078], ["Si", 0.1223, 0.625, 0.3078], ["Ge", 0.3778, 0.875, 0.3078], ["Si", 0.6223, 0.125, 0.3078], ["Ge", 0.8778, 0.375, 0.3078], ["Si", 0.6223, 0.625, 0.3078], ["Ge", 0.8778, 0.875, 0.3078], ["Si", 0.0027, 0.0, 0.2638], ["Ge", 0.2472, 0.25, 0.2638], ["Si", 0.0027, 0.5, 0.2638], ["Ge", 0.2472, 0.75, 0.2638], ["Si", 0.5027, 0.0, 0.2638], ["Ge", 0.7472, 0.25, 0.2638], ["Si", 0.5027, 0.5, 0.2638], ["Ge", 0.7472, 0.75, 0.2638], ["Si", 0.1223, 0.375, 0.2198], ["Ge", 0.3778, 0.125, 0.2198], ["Si", 0.1223, 0.875, 0.2198], ["Ge", 0.3778, 0.625, 0.2198], ["Si", 0.6223, 0.375, 0.2198], ["Ge", 0.8778, 0.125, 0.2198], ["Si", 0.6223, 0.875, 0.2198], ["Ge", 0.8778, 0.625, 0.2198], ["Si", 0.0027, 0.25, 0.1759], ["Ge", 0.2472, 0.0, 0.1759], ["Si", 0.0027, 0.75, 0.1759], ["Ge", 0.2472, 0.5, 0.1759], ["Si", 0.5027, 0.25, 0.1759], ["Ge", 0.7472, 0.0, 0.1759], ["Si", 0.5027, 0.75, 0.1759], ["Ge", 0.7472, 0.5, 0.1759], ["Si", 0.1223, 0.125, 0.1319], ["Ge", 0.3778, 0.375, 0.1319], ["Si", 0.1223, 0.625, 0.1319], ["Ge", 0.3778, 0.875, 0.1319], ["Si", 0.6223, 0.125, 0.1319], ["Ge", 0.8778, 0.375, 0.1319], ["Si", 0.6223, 0.625, 0.1319], ["Ge", 0.8778, 0.875, 0.1319], ["Si", 0.0032, 0.9974, 0.0886], ["Ge", 0.2488, 0.2471, 0.0873], ["Si", 0.0059, 0.4906, 0.0877], ["Ge", 0.2576, 0.7415, 0.0875], ["Si", 0.5077, 0.9922, 0.0877], ["Ge", 0.7545, 0.2481, 0.0867], ["Si", 0.5053, 0.4966, 0.0869], ["Ge", 0.7502, 0.7486, 0.0878], ["Si", 0.1212, 0.3629, 0.0405], ["Ge", 0.3887, 0.1243, 0.0455], ["Si", 0.1202, 0.863, 0.0478], ["Ge", 0.3871, 0.6171, 0.0396], ["Si", 0.6291, 0.3744, 0.0426], ["Ge", 0.8894, 0.1237, 0.0419], ["Si", 0.6253, 0.8665, 0.0408], ["Ge", 0.8863, 0.6229, 0.0465], ["Si", 0.0281, 0.2178, 0.9928], ["Ge", 0.2411, 0.9996, 0.0092], ["Si", 0.0288, 0.7197, 0.0026], ["Ge", 0.234, 0.5038, 0.9986], ["Si", 0.5299, 0.2275, 0.0023], ["Ge", 0.7422, 0.0136, 0.0006], ["Si", 0.5294, 0.7227, 0.9955], ["Ge", 0.7491, 0.5166, 0.0002], ["O", 0.1069, 0.7368, 0.6066], ["O", 0.4746, 0.2563, 0.957], ["O", 0.125, 0.5173, 0.8812], ["O", 0.1251, 0.6212, 0.9855], ["O", 0.4721, 0.0116, 0.6018], ["Al", 0.8954, 0.8742, 0.9284], ["Al", 0.279, 0.987, 0.7186], ["O", 0.8421, 0.0224, 0.8332], ["O", 0.5372, 0.888, 0.8209], ["Al", 0.1784, 0.533, 0.6779], ["O", 0.1937, 0.3622, 0.4871], ["O", 0.3619, 0.5105, 0.8645], ["O", 0.2991, 0.144, 0.5222], ["Y", 0.9649, 0.4317, 0.9023], ["O", 0.5388, 0.4795, 0.7957], ["O", 0.6949, 0.1965, 0.901], ["Al", 0.3373, 0.1805, 0.8658], ["O", 0.9776, 0.5372, 0.5861], ["Y", 0.3111, 0.9785, 0.5594], ["O", 0.8546, 0.5422, 0.8596], ["O", 0.6695, 0.3984, 0.5538], ["O", 0.2111, 0.5428, 0.7717], ["O", 0.1614, 0.3066, 0.7867], ["Y", 0.2158, 0.6314, 0.8318], ["O", 0.4958, 0.0045, 0.921], ["Y", 0.4018, 0.5381, 0.7485], ["O", 0.6768, 0.2732, 0.812], ["Al", 0.9414, 0.0285, 0.7884], ["Al", 0.5783, 0.3217, 0.5897], ["Al", 0.4963, 0.0276, 0.657], ["Y", 0.683, 0.0039, 0.5899], ["O", 0.8862, 0.91, 0.46], ["Al", 0.1268, 0.5864, 0.5893], ["O", 0.9016, 0.3191, 0.5381], ["O", 0.4001, 0.3295, 0.7436], ["Al", 0.4807, 0.3106, 0.6918], ["Al", 0.2555, 0.4351, 0.8954], ["O", 0.2241, 0.2917, 0.8717], ["O", 0.3216, 0.9258, 0.7657], ["O", 0.9441, 0.8868, 0.7615], ["O", 0.9877, 0.563, 0.7738], ["O", 0.7967, 0.7951, 0.8956], ["O", 0.5091, 0.146, 0.6938], ["O", 0.7921, 0.5915, 0.5357], ["O", 0.5937, 0.5184, 0.476], ["Al", 0.1032, 0.4302, 0.7568], ["O", 0.2596, 0.9315, 0.9564], ["O", 0.8929, 0.1209, 0.7465], ["O", 0.4161, 0.3555, 0.4568], ["Y", 0.1129, 0.2136, 0.5317], ["O", 0.6316, 0.1272, 0.9855], ["O", 0.6713, 0.6248, 0.636], ["O", 0.2248, 0.506, 0.625], ["Y", 0.4767, 0.2162, 0.5112], ["O", 0.1844, 0.3951, 0.7057], ["O", 0.0206, 0.0768, 0.478], ["O", 0.338, 0.2818, 0.6543], ["Y", 0.8714, 0.6325, 0.6451], ["O", 0.257, 0.1432, 0.7246], ["Al", 0.6229, 0.2903, 0.8623], ["Y", 0.4977, 0.8423, 0.7531], ["O", 0.465, 0.7089, 0.6352], ["Y", 0.7153, 0.6092, 0.9043], ["Al", 0.5441, 0.6129, 0.672], ["Al", 0.1922, 0.5299, 0.4927], ["O", 0.4727, 0.4774, 0.6846], ["O", 0.5344, 0.6789, 0.7218], ["Al", 0.9441, 0.9819, 0.5193], ["O", 0.353, 0.8673, 0.4606], ["Al", 0.4581, 0.7713, 0.8438], ["Al", 0.7884, 0.7536, 0.5368], ["O", 0.3678, 0.5611, 0.489], ["O", 0.1652, 0.663, 0.463], ["Y", 0.0827, 0.7418, 0.7406], ["Al", 0.5814, 0.7032, 0.5981], ["Al", 0.8519, 0.5788, 0.8056], ["O", 0.6406, 0.3209, 0.7238], ["O", 0.8049, 0.9916, 0.9494], ["O", 0.4281, 0.3415, 0.5735], ["O", 0.1352, 0.7887, 0.8063], ["O", 0.4613, 0.7751, 0.9552], ["Al", 0.894, 0.5132, 0.7259], ["Al", 0.8111, 0.8055, 0.7492], ["Y", 0.6998, 0.098, 0.7161], ["Al", 0.2975, 0.3566, 0.6062], ["O", 0.9765, 0.2754, 0.86], ["O", 0.9701, 0.3635, 0.7324], ["Al", 0.7686, 0.2293, 0.533], ["Y", 0.2893, 0.7915, 0.6429], ["O", 0.8122, 0.4751, 0.6785], ["Al", 0.3712, 0.6449, 0.5387], ["Al", 0.0423, 0.8781, 0.5883], ["O", 0.7768, 0.4885, 0.7677], ["Al", 0.2106, 0.2486, 0.6848], ["O", 0.9577, 0.7762, 0.9637], ["O", 0.6141, 0.442, 0.8792], ["O", 0.5648, 0.6712, 0.8643], ["O", 0.0755, 0.0825, 0.8143], ["O", 0.6919, 0.912, 0.7489], ["Al", 0.3939, 0.8902, 0.9253], ["Y", 0.7231, 0.8707, 0.837], ["Al", 0.0825, 0.0054, 0.6574], ["O", 0.0126, 0.5121, 0.4934], ["Y", 0.8756, 0.1302, 0.8907], ["O", 0.7104, 0.776, 0.4903], ["Al", 0.7256, 0.3471, 0.6766], ["O", 0.3974, 0.9294, 0.6857], ["O", 0.8589, 0.3892, 0.4509], ["O", 0.859, 0.6973, 0.7129], ["O", 0.9615, 0.9378, 0.6316], ["Al", 0.6422, 0.5315, 0.5275], ["O", 0.5271, 0.6161, 0.5546], ["O", 0.6383, 0.6306, 0.978], ["O", 0.7898, 0.7244, 0.7982], ["O", 0.0851, 0.9899, 0.549], ["O", 0.5054, 0.0264, 0.492], ["O", 0.6877, 0.2353, 0.4838], ["O", 0.6032, 0.3237, 0.6431], ["O", 0.0721, 0.1638, 0.6756], ["O", 0.2496, 0.6656, 0.6962], ["Al", 0.9471, 0.2218, 0.7083], ["Al", 0.5113, 0.5239, 0.848], ["Y", 0.2295, 0.9513, 0.8246], ["O", 0.6551, 0.9959, 0.6572], ["O", 0.631, 0.1849, 0.5644], ["O", 0.0283, 0.5744, 0.6881], ["O", 0.8188, 0.4921, 0.9503], ["O", 0.9725, 0.2583, 0.9479], ["O", 0.6862, 0.8051, 0.5766], ["Al", 0.9123, 0.4773, 0.5397], ["O", 0.2225, 0.5722, 0.5458], ["O", 0.3229, 0.142, 0.8127], ["Al", 0.6564, 0.3863, 0.7753], ["O", 0.1994, 0.9653, 0.6196], ["O", 0.2641, 0.4356, 0.9502], ["Al", 0.1081, 0.2339, 0.8328], ["O", 0.3427, 0.7842, 0.5621], ["O", 0.8291, 0.0758, 0.5406], ["Al", 0.3014, 0.2337, 0.7689], ["O", 0.2469, 0.0635, 0.8875], ["O", 0.395, 0.6938, 0.801], ["O", 0.9203, 0.8365, 0.5474], ["O", 0.8181, 0.2198, 0.6761], ["Al", 0.5523, 0.1483, 0.9237], ["O", 0.4832, 0.2196, 0.8762], ["O", 0.1319, 0.1089, 0.9786], ["O", 0.0122, 0.9748, 0.9102], ["O", 0.1691, 0.2903, 0.587], ["O", 0.1474, 0.9163, 0.6992], ["Al", 0.1516, 0.0233, 0.9281], ["O", 0.3408, 0.8255, 0.8763]]}, "definitions": "The barrier for holes is the channel's valence edge less the insulator's, and that for electrons is the insulator's conduction edge less the channel's. By our own rule, the glass's valence edge passes over one filled level for every 20 anions, which in oxides usually puts it 0.2 to 0.7 eV under the highest, and with nitrogen can put it further. Its conduction edge passes over up to as many empty levels that are spread over fewer than ten atoms.", "run_times": ["r²SCAN and HSE06 on the channel's crystal in our DFT code (8 atoms): 40 s on 16 vCPUs (AMD EPYC).", "melt, quench and vibrations of the glass with PET-MAD, 6 runs (115 atoms): 1,015 to 2,264 s each on 4 vCPUs (AMD EPYC, Intel Xeon).", "r²SCAN relaxation of the glass in our DFT code, 6 runs (115 atoms): 102 to 998 s each on 16 vCPUs (AMD EPYC, Intel Xeon).", "levels of the glass in our DFT code, once with HSE06 and twice with dielectric-dependent PBE0, 6 runs (115 atoms): 194 to 282 s each on 16 vCPUs (AMD EPYC, Intel Xeon).", "melt and quench of the insulator on the channel with PET-MAD, 10 runs (239 atoms): 1,036 to 1,343 s each on 16 vCPUs (AMD EPYC).", "r²SCAN relaxation of the stack in our DFT code, 10 runs (239 atoms): 140 to 410 s each on 16 vCPUs (AMD EPYC, Intel Xeon)."]}